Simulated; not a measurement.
{"formula": "VRuSb", "space_group": "F-43m", "property": "Seebeck coefficient against doping and temperature", "of": {"carriers": "electrons"}, "method": {"name": "Boltzmann equation at a constant relaxation time, on HSE06's bands with spin–orbit coupling", "program": "The DFT code and BoltzTraP2 26.3.1", "known_error": "In our tests on 16 doped crystals with gaps under 1 eV in r²SCAN, it missed 66 measured coefficients by 20 μV/K in the median, and nine in ten by under 70. Our tests had bands that were fitted to HSE06's levels at fewer k-points."}, "notes": ["In an intermetallic compound of a transition metal, HSE06 can make the gap far too wide.", "Each mass is that of one parabolic band with as many electrons and the same conductivity or Seebeck coefficient. Those are of the electrons alone, and count the undoped crystal's own among them.", "While one sign of carrier conducts, the coefficient depends on how the relaxation time changes with energy, and not on its length. The second set of values has scattering in proportion to the density of states, which in doped crystals missed measurements by more, nearly always falling short, and sometimes had the wrong sign.", "Doping only moves the Fermi level in the static crystal's bands, which is crude at 10²¹ per cm³. Phonon drag and polarons are left out, and whether the crystal can be so doped or so heated isn't calculated."], "caution": "Some of these results are doubtful; see the notes after them.", "values": {"net_doping_per_cm3": [1e+18, 1e+19, 1e+20, 1e+21], "seebeck_coefficient_microvolt_per_K": {"300 K": [-633, -435, -242, -91], "600 K": [-734, -536, -340, -164], "900 K": [-295, -582, -399, -212]}, "seebeck_coefficient_with_scattering_by_density_of_states_microvolt_per_K": {"300 K": [-581, -384, -192, -39], "600 K": [-665, -468, -271, -92], "900 K": [-174, -506, -326, -140]}, "conductivity_over_relaxation_time_1e18_per_ohm_m_s": {"300 K": [0.036, 0.36, 3.6, 32], "600 K": [0.031, 0.31, 3.1, 28], "900 K": [0.055, 0.26, 2.6, 24]}, "undoped_seebeck_coefficient_microvolt_per_K": {"600 K": 44, "900 K": 77}, "undoped_seebeck_coefficient_with_scattering_by_density_of_states_microvolt_per_K": {"600 K": 190, "900 K": 168}, "undoped_conductivity_over_relaxation_time_1e18_per_ohm_m_s": {"600 K": 0.0009, "900 K": 0.05}, "undoped_carriers_of_each_sign_per_cm3": {"600 K": 1.4e+16, "900 K": 8.6e+17}, "fermi_level_above_the_conduction_band_bottom_eV": {"300 K": [-0.13, -0.07, 0.0, 0.11], "600 K": [-0.31, -0.19, -0.07, 0.08], "900 K": [-0.5, -0.35, -0.17, 0.03]}, "conductivity_mass_in_electron_masses": {"300 K": [0.78, 0.78, 0.79, 0.89], "600 K": [0.91, 0.91, 0.92, 1.0], "900 K": [1.1, 1.1, 1.1, 1.2]}, "seebeck_mass_in_electron_masses": {"300 K": [2.9, 2.9, 3.0, 3.2], "600 K": [3.2, 3.2, 3.3, 3.5], "900 K": [3.4, 3.4, 3.5, 3.5]}, "highest_power_factor_over_relaxation_time_1e10_W_per_m_K2_s": {"300 K": 27, "600 K": 75, "900 K": 110}, "doping_at_that_power_factor_per_cm3": {"300 K": 5e+20, "600 K": 1e+21, "900 K": 1e+21}, "seebeck_coefficient_at_that_power_factor_microvolt_per_K": {"300 K": -131, "600 K": -164, "900 K": -212}, "gap_of_these_bands_eV": 1.05}, "structure": {"cell": {"a": 6.007}, "sites": [["V", "4a", 0, 0, 0], ["Ru", "4c", 0.25, 0.25, 0.25], ["Sb", "4b", 0.5, 0.5, 0.5]], "relaxed_in": "r²SCAN", "starting_structure": "a calculated one from the Materials Project"}, "ground_state": {"method": "r²SCAN", "program": "dft", "energy_above_hull_meV_per_atom": 14, "magnetic_order": "none"}, "notes_on_the_results": {"notes": ["HSE06's levels were calculated at every k-point. A rough fit to them, from r²SCAN's bands, served only to choose the first of those k-points.", "The bands have a gap of 1.05 eV, against a gap of 0.42 eV in r²SCAN with spin–orbit coupling.", "Within 0.3 eV of their bottom, the conduction bands have minima at a point near k = (0.62, 0.6, 0) (12 valleys, in one spin–orbit branch), at X (3 valleys, 0.13 eV higher) and at a point near k = (0.62, 0.62, 0) (12 valleys, in one spin–orbit branch, 0.19 eV higher). Here k is in the reciprocal axes of the conventional cell. Valleys with a barrier of under 15 meV between them count as one. Where the coupling parts the spins, a valley that is named for a point may lie beside it. Where two bands cross, the interpolation can make the crossing look like a valley.", "The sums count the calculated bands' states within 1.2 eV of the band edges, with BoltzTraP2's limit on the Fermi function's argument (fd._FD_XMAX) set to 60. For the second set, our script finds the mean squared velocity at each energy in bins of 0.005 meV, on up to eight randomly shifted k-meshes.", "BoltzTraP2 interpolated the bands from 202 k-points that symmetry leaves distinct, and misses further points near the edges by about 1 meV. As a check, the sums were repeated with those further points in the interpolation, with other random shifts. That changes the given tables of Seebeck coefficients and conductivities by 1% or less, with a coefficient's size taken as at least 86 μV/K and at most 500.", "The undoped crystal's own electrons and holes change the coefficient by 10 μV/K or more up to 10¹⁹ per cm³ at 900 K, and the second set's often at heavier doping and lower temperature too. Those values hang on the gap, and on giving electrons and holes the same relaxation time.", "The undoped values hang on the gap, and the coefficient above all on the assumption that electrons and holes have the same relaxation time. At 600 K they hold only for a perfect crystal, since a real one's defects can outnumber so few carriers. At 300 K so few carriers cross the gap that they aren't given.", "The highest power factor is sought among the dopings of 10¹⁷ to 10²¹ per cm³ that give the coefficient the carriers' own sign, and leave the Fermi level within 0.5 eV of the gap. At 600 and 900 K it is still rising at one of those limits.", "The remaining notes are on the crystal's structure and ground state.", "In r²SCAN, a gap as narrow as this crystal's is often half the real one, or less."]}, "run_times": {"this_property": ["r²SCAN+SOC single point with band energies, 6 runs (3 atoms, 7×7×7 k-mesh): from 11 s (bands at 19 k-points) to 25 s (bands at 134 k-points) on 4 vCPUs (AMD EPYC), summing to 89 s.", "Gaussian-process model of a hybrid's correction to the bands, 4 runs: 1 to 3 s each on 4 vCPUs (AMD EPYC), summing to 9 s.", "HSE06+SOC single point with band energies, 6 runs (3 atoms, 5×5×5 k-mesh, light settings): from 40 s (bands at 28 k-points) to 6.9 min (bands at 283 k-points) on 16 vCPUs, summing to 11 min.", "BoltzTraP2, band interpolation and Boltzmann transport, 2 runs (3 atoms, 14 bands): 40 s (242 irreducible k-points) and 44 s (202 irreducible k-points) on 4 vCPUs (Intel Xeon).", "BoltzTraP2, band interpolation and search for valleys (3 atoms, 14 bands, 202 irreducible k-points): 6 s on 4 vCPUs (Intel Xeon).", "Together these used 3.2 vCPU-hours."]}}